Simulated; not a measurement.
{"formula": "LaMgReO6", "space_group": "P312", "property": "effective masses", "method": {"name": "r²SCAN without spin–orbit coupling or phonons, as the bare bands' conductivity masses, averaged over each edge's carriers at 300 K", "program": "The DFT code and BoltzTraP2 26.3.1", "known_error": "We have no test on bands as narrow as its holes', whose masses depend strongly on the functional, and whose real carriers often hop as small polarons, while in our tests the electrons' masses of 12 semiconductors were 8% off HSE06's."}, "notes": ["A carrier's mass is the harmonic mean over directions.", "The distance to the next band is the least at one k-point, among the states within 0.1 eV of the edge.", "Spin–orbit coupling on its heavy atoms can change the masses markedly.", "Coordinates of k are in the reciprocal axes of the conventional cell.", "The remaining notes are on the crystal's structure and ground state.", "The gap in r²SCAN is typically 20 to 30% too narrow, by our tests."], "structure": {"cell": {"a": 5.2, "c": 5.117}, "sites": [["La", "1a", 0, 0, 0], ["Mg", "1d", "1/3", "2/3", 0.5], ["Re", "1f", "2/3", "1/3", 0.5], ["O", "6l", 0.3843, 0.0258, 0.7092]], "relaxed_in": "r²SCAN", "starting_structure": "a calculated one from the Alexandria database"}, "values": {"electron_mass_mₑ": 1.4, "electron_masses_by_direction_mₑ": {"in the ab plane": 1.5, "along c": 1.2}, "electron_density_of_states_mass_mₑ": 1.3, "effective_density_of_conduction_states_at_300_K_per_cm3": 3.7e+19, "conduction_bottom_at": "Γ", "distance_to_the_next_conduction_band_eV": 0.37, "hole_mass_mₑ": 4.6, "hole_masses_by_direction_mₑ": {"in the ab plane": 7.1, "along c": 2.7}, "hole_density_of_states_mass_mₑ": 11, "effective_density_of_valence_states_at_300_K_per_cm3": 9.6e+20, "valence_top_at": "near k = (0.26, 0, 0)", "distance_to_the_next_valence_band_eV": 0.09}, "ground_state": {"method": "r²SCAN", "program": "dft", "energy_above_hull_meV_per_atom": 29, "magnetic_order": "none"}, "run_times": {"this_property": ["r²SCAN single point with band energies, 3 runs (9 atoms, 96 k-points): from 7 s (bands at 1 k-point) to 9 s (bands at 65 k-points) on 4 vCPUs (Intel Xeon), summing to 24 s.", "r²SCAN single point with band energies, 3 runs (9 atoms, 96 k-points): from 8 s (bands at 320 k-points) to 16 s (bands at 285 k-points) on 16 vCPUs (Intel Xeon), summing to 39 s.", "BoltzTraP2, band interpolation and Boltzmann transport (9 atoms, 6 bands, 359 irreducible k-points): 7 s on 4 vCPUs (Intel Xeon).", "Together these used 12 vCPU-minutes."]}}